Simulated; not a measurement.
{"formula": "Li3GaAl2O6", "space_group": "C2/m", "property": "effective masses", "method": {"name": "r²SCAN without spin–orbit coupling or phonons, as the bare bands' conductivity masses, averaged over each edge's carriers at 300 K", "program": "The DFT code and BoltzTraP2 26.3.1", "known_error": "In our tests against HSE06 with spin–orbit coupling, r²SCAN's mean masses were 8% off for the electrons of 12 semiconductors and 13% off for the holes of nine, which were mostly too light."}, "notes": ["A carrier's mass is the harmonic mean over directions.", "The distance to the next band is the least at one k-point, among the states within 0.1 eV of the edge.", "Coordinates of k are in the reciprocal axes of the conventional cell.", "The remaining notes are on the crystal's structure and ground state.", "The gap in r²SCAN is typically 20 to 30% too narrow, by our tests."], "values": {"electron_mass_mₑ": 0.55, "electron_masses_by_direction_mₑ": {"at 2° from the normal to the ab plane": 0.81, "across that direction": 0.47}, "electron_density_of_states_mass_mₑ": 0.56, "effective_density_of_conduction_states_at_300_K_per_cm3": 1e+19, "conduction_bottom_at": "Γ", "distance_to_the_next_conduction_band_eV": 2.41, "hole_mass_mₑ": 1.6, "hole_masses_by_direction_mₑ": {"at 6° from [101]": 0.85, "along b": 2.4, "at 7° from [10−1]": 3.7}, "hole_density_of_states_mass_mₑ": 2.0, "effective_density_of_valence_states_at_300_K_per_cm3": 6.9e+19, "valence_top_at": "zone-boundary point k = (0, 1, 0)", "distance_to_the_next_valence_band_eV": 0.18}, "structure": {"cell": {"a": 4.911, "b": 8.507, "c": 5.025, "beta": 109.02}, "sites": [["Li", "2a", 0, 0, 0], ["Li", "4g", 0, 0.3322, 0], ["Ga", "2d", 0, 0.5, 0.5], ["Al", "4h", 0, 0.1667, 0.5], ["O", "4i", 0.2293, 0, 0.719], ["O", "8j", 0.2444, 0.3283, 0.7179]], "relaxed_in": "r²SCAN", "starting_structure": "a calculated one from the Alexandria database"}, "ground_state": {"method": "r²SCAN", "program": "dft", "energy_above_hull_meV_per_atom": 21, "magnetic_order": "none"}, "run_times": {"this_property": ["r²SCAN single point with band energies (12 atoms, 100 k-points, bands at 159 k-points): 15 s on 4 vCPUs (Intel Xeon).", "r²SCAN single point with band energies, 4 runs (12 atoms, 100 k-points): from 5 s (bands at 262 k-points) to 7 s (bands at 320 k-points) on 16 vCPUs, summing to 24 s.", "BoltzTraP2, band interpolation and Boltzmann transport (12 atoms, 4 bands, 679 irreducible k-points): 9 s on 4 vCPUs (AMD EPYC).", "Together these used 8.0 vCPU-minutes."]}}